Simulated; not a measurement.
{"material": "amorphous Sb₅₈Te₄₂", "family": "infrared chalcogenide glasses", "design": {"base": "Sb", "second": "Te", "second_percent": 42, "third": null, "third_percent": 0, "fourth": null, "fourth_percent": 0}, "nominal_atomic_percent": {"Sb": 58.0, "Te": 42.0}, "method": "One cell of this glass, which learned potentials quenched from the melt and DFT then relaxed. One cell's values scatter about the glass's. The melts were cooled under a load, which was chosen to bring six trial glasses near their measured densities. So fast a quench leaves more disorder than a real glass has, and the composition may really crystallise or unmix. The cells were relaxed in r²SCAN+rVV10 at one k-point, without spin, first by VASP and then more tightly by our DFT code, which moved this cell's atoms by up to 0.10 Å. The density, the neighbours, the spectrum and HSE06's levels are our DFT code's, of the cells as it left them. The moduli, the formation energy and any dielectric constant are VASP's, of the cells as VASP had left them. A cell counts as relaxed if no force is over 0.15 eV/Å. A learned potential proposes how the ions follow a strain or a field, and directions in which it slides are pinned. That can leave one cell's modulus a fifth too high. The moduli are Voigt's averages, an upper bound. Neighbours are counted within 0.4 Å of the sum of their covalent radii but not across four-membered rings, and their means are over the atoms. The mean bond length averages each kind of bond's median. The formation energy is from the elements' crystals and molecules, whose runs had their own cutoff and k-meshes, with no correction. The electrons' responses are plain r²SCAN's. The spectrum is our DFT code's, of independent electrons on a 2×2×2 mesh, with the empty bands raised by HSE06's shift. Tauc's line is fitted where α is 100,000 to 400,000 per cm. The index is at 1550 nm, from that spectrum alone. The index leaves out the defects' absorption, below the Tauc gap or under 0.25 eV in r²SCAN. A nearly gapless cell's index can be a fifth from the others'. In plain r²SCAN this cell's gap is 0.28 eV at Γ, but 0.02 eV on the spectrum's mesh, so a gap at Γ overstates its band gap.", "check_against_measurements": {"summary": "Against measurements on chalcogenide films and glasses, this method's mean error, and its root-mean-square error in a change, were: density 3% low and 4% (32 cases, and 1 with no value); Young's modulus 14% low and 20% (32 cases); index 7% high and 11% (18 cases); dielectric constant κ 4% high and 24% (8 cases, and 2 with no value); Tauc gap 22% low and 29% (27 cases). Over amorphous materials of all sorts, they were 1% high and 2% for 50 bond lengths, and 1% high and 13% for 53 coordination numbers. Between like materials the Tauc gap did no better than predicting no change. There were too few cases to judge dielectric constant κ. No formation energy or thermal conductivity was compared. The check didn't have our DFT code's relaxation, spectra and levels, so the errors with those are untested.", "properties": {"density": {"bar": "met", "least_change_taken_as_resolved": "10%"}, "Young's modulus": {"bar": "missed, with an error in a change of 20%, against a bar of 13% and 44% for predicting no change", "least_change_taken_as_resolved": "22%"}, "refractive index": {"bar": "missed, with an error in a change of 11%, against a bar of 3.5% and 22% for predicting no change", "least_change_taken_as_resolved": "13%"}, "mean bond length": {"bar": "missed, with an error in a change of 2.7% among films, against a bar of 2% and 22% for predicting no change", "least_change_taken_as_resolved": "4%"}, "mean coordination number": {"bar": "missed, with an error in a change of 13% (15% among films), against a bar of 10% and 69% for predicting no change", "least_change_taken_as_resolved": "17%"}}, "failed": {"Tauc gap, between like materials": "an error in a change of 29%, against a bar of 9% and 24% for predicting no change"}}, "atoms_in_the_cell": {"Sb": 58, "Te": 42}, "density_g_per_cm3": 5.968, "youngs_modulus_gpa": null, "mean_coordination": 2.84, "mean_bond_length_angstrom": 2.897, "formation_energy_ev_per_atom": 0.038, "refractive_index": 5.237, "tauc_gap_ev": 0.496, "bulk_modulus_gpa": null, "shear_modulus_gpa": null, "hse06_gap_between_levels_at_gamma_ev": 0.376, "failures": ["It gave no response to a field. As VASP had left it, its gap in r²SCAN is under 0.25 eV, which is too narrow for a finite field."], "structure_from_the_learned_potential": {"cubic_cell_side_angstrom": 14.864, "positions_angstrom": {"Sb": [[6.289, 4.216, 4.487], [2.911, 7.093, 9.432], [8.603, 7.243, 13.109], [10.736, 10.813, 13.858], [13.768, 12.279, 4.481], [8.776, 4.329, 9.583], [9.592, 10.926, 3.634], [10.17, 1.363, 0.93], [3.162, 14.241, 13.003], [3.563, 10.825, 0.557], [13.601, 8.498, 4.223], [14.127, 11.634, 7.401], [7.511, 13.698, 10.857], [11.07, 6.493, 0.714], [2.086, 2.084, 8.651], [1.265, 13.927, 4.181], [2.483, 12.624, 7.102], [4.122, 7.755, 2.797], [12.062, 4.678, 5.669], [12.704, 2.641, 12.765], [3.325, 3.318, 10.998], [6.722, 6.362, 10.954], [10.391, 3.664, 14.061], [12.914, 12.299, 10.102], [2.958, 10.09, 5.698], [11.64, 10.327, 6.758], [10.544, 13.431, 2.676], [3.813, 6.759, 13.638], [12.71, 4.382, 1.795], [14.828, 1.422, 10.527], [14.679, 4.514, 14.538], [7.627, 14.784, 3.824], [6.889, 2.256, 8.412], [14.229, 5.627, 3.886], [7.106, 5.322, 0.641], [10.35, 8.914, 10.219], [14.65, 0.494, 2.104], [14.666, 8.651, 0.346], [10.582, 7.123, 5.697], [5.857, 1.258, 10.932], [11.67, 14.141, 5.243], [0.537, 9.084, 6.898], [1.711, 3.394, 4.72], [8.718, 14.75, 13.786], [10.955, 13.485, 12.461], [0.398, 1.107, 5.991], [4.596, 14.788, 3.967], [10.952, 1.153, 10.472], [13.016, 1.591, 4.242], [8.516, 9.976, 12.221], [13.914, 4.26, 10.021], [14.861, 11.661, 13.471], [8.382, 5.987, 7.191], [10.323, 3.472, 3.667], [6.526, 13.344, 0.668], [3.485, 11.331, 9.595], [5.444, 6.503, 6.125], [4.646, 8.352, 11.385]], "Te": [[5.398, 11.776, 13.423], [11.97, 8.937, 1.883], [5.054, 12.005, 2.871], [10.58, 6.075, 11.401], [8.988, 5.992, 3.114], [1.748, 1.87, 13.1], [12.303, 7.818, 7.949], [2.718, 6.687, 5.14], [7.526, 2.349, 1.58], [1.282, 6.491, 1.371], [12.803, 9.86, 11.888], [10.166, 11.527, 8.846], [7.885, 8.242, 8.746], [1.807, 13.074, 0.547], [3.655, 14.649, 9.958], [4.979, 0.814, 14.644], [0.582, 4.568, 7.693], [13.272, 6.757, 13.406], [5.533, 4.496, 13.126], [4.707, 4.934, 2.23], [12.876, 0.075, 14.051], [8.357, 10.66, 1.111], [8.533, 2.359, 12.227], [4.566, 9.24, 7.883], [12.96, 0.11, 8.586], [1.781, 2.557, 2.023], [6.358, 11.754, 9.224], [8.885, 0.033, 8.653], [0.937, 9.165, 9.694], [0.723, 13.017, 11.136], [8.801, 1.86, 5.593], [11.227, 3.26, 8.501], [1.487, 5.447, 11.541], [12.975, 12.491, 1.599], [5.018, 4.735, 8.818], [1.877, 9.509, 13.085], [5.902, 8.15, 0.172], [0.942, 9.868, 3.045], [6.471, 8.38, 4.201], [4.995, 13.765, 6.569], [7.961, 12.388, 5.412], [4.338, 2.513, 5.693]]}}, "structure_relaxed_by_dft": {"cubic_cell_side_angstrom": 15.119, "positions_angstrom": {"Sb": [[6.434, 4.331, 4.504], [3.069, 7.358, 9.618], [8.765, 7.321, 13.31], [10.986, 11.03, 14.091], [14.038, 12.494, 4.608], [8.922, 4.208, 9.919], [9.719, 11.377, 3.452], [10.183, 1.53, 0.937], [3.079, 14.495, 13.142], [3.62, 11.066, 0.6], [13.657, 8.678, 4.081], [14.295, 11.622, 7.491], [7.569, 13.947, 11.11], [11.469, 6.511, 0.496], [2.124, 2.382, 8.816], [1.277, 14.112, 4.292], [2.521, 13.007, 7.349], [4.284, 7.945, 2.839], [12.221, 4.694, 5.725], [13.005, 2.629, 13.289], [3.523, 3.499, 11.167], [6.819, 6.489, 11.179], [10.5, 3.687, 14.161], [13.129, 12.387, 10.181], [2.95, 10.539, 5.908], [11.811, 10.337, 6.831], [10.941, 13.768, 2.544], [4.077, 7.151, 13.948], [12.925, 4.512, 1.961], [15.052, 1.895, 10.722], [14.993, 4.356, 15.06], [7.736, 0.051, 3.869], [6.951, 2.303, 8.639], [14.347, 5.853, 3.998], [7.294, 5.302, 0.743], [10.571, 9.058, 10.461], [14.953, 0.328, 2.153], [15.118, 8.532, 0.429], [10.609, 7.021, 6.013], [5.91, 1.25, 11.136], [11.922, 14.413, 5.2], [0.601, 9.175, 6.933], [1.842, 3.356, 4.68], [8.914, 14.938, 14.045], [11.128, 13.649, 12.703], [0.439, 1.153, 6.005], [4.735, 0.073, 4.119], [11.222, 0.935, 10.386], [13.352, 1.589, 4.21], [8.74, 10.075, 12.483], [14.468, 4.766, 10.362], [15.05, 11.835, 13.738], [8.455, 5.907, 7.559], [10.451, 3.455, 3.75], [6.481, 13.729, 0.611], [3.685, 11.748, 9.76], [5.575, 6.649, 6.175], [4.871, 8.576, 11.559]], "Te": [[5.33, 12.157, 13.624], [11.985, 8.965, 1.785], [5.059, 12.381, 2.776], [10.738, 6.224, 11.587], [9.087, 5.913, 3.171], [1.585, 1.921, 13.063], [12.46, 7.869, 8.025], [2.916, 6.881, 5.221], [7.5, 2.443, 1.502], [1.491, 6.397, 1.426], [12.947, 9.866, 12.202], [10.355, 11.575, 8.924], [7.983, 8.255, 9.0], [1.748, 13.186, 0.526], [3.653, 14.95, 10.212], [4.916, 0.941, 14.613], [0.682, 4.736, 7.895], [13.638, 6.484, 13.69], [5.509, 4.714, 13.44], [4.84, 5.094, 2.292], [12.973, 0.008, 14.383], [8.412, 11.247, 0.962], [8.74, 2.236, 12.433], [4.613, 9.556, 7.953], [13.091, 14.846, 8.619], [1.879, 2.339, 2.044], [6.467, 12.04, 9.357], [8.977, 15.065, 8.911], [0.925, 9.188, 9.751], [0.595, 13.228, 11.421], [8.783, 1.992, 5.701], [11.326, 3.266, 8.77], [1.707, 5.674, 11.775], [13.249, 12.404, 1.74], [5.142, 4.738, 9.021], [1.785, 9.627, 13.504], [6.128, 8.46, 0.303], [0.871, 9.883, 2.996], [6.604, 8.535, 4.311], [5.063, 14.01, 6.64], [8.116, 12.74, 5.313], [4.421, 2.613, 5.724]]}}, "structure_as_vasp_had_left_it": {"cubic_cell_side_angstrom": 15.123, "positions_angstrom": {"Sb": [[6.438, 4.331, 4.501], [3.05, 7.348, 9.615], [8.764, 7.31, 13.31], [10.962, 11.036, 14.107], [13.995, 12.506, 4.595], [8.937, 4.223, 9.913], [9.728, 11.357, 3.474], [10.204, 1.534, 0.938], [3.089, 14.49, 13.165], [3.628, 11.06, 0.618], [13.677, 8.675, 4.105], [14.305, 11.641, 7.467], [7.57, 13.952, 11.133], [11.464, 6.559, 0.488], [2.142, 2.374, 8.808], [1.252, 14.108, 4.31], [2.522, 13.014, 7.354], [4.237, 7.926, 2.824], [12.253, 4.681, 5.725], [13.0, 2.655, 13.259], [3.53, 3.5, 11.175], [6.813, 6.466, 11.169], [10.502, 3.712, 14.175], [13.133, 12.383, 10.172], [2.975, 10.545, 5.903], [11.824, 10.318, 6.831], [10.891, 13.779, 2.532], [4.062, 7.117, 13.944], [12.891, 4.532, 1.953], [15.082, 1.858, 10.723], [14.958, 4.333, 15.041], [7.734, 0.046, 3.878], [6.963, 2.299, 8.647], [14.379, 5.843, 3.972], [7.297, 5.319, 0.746], [10.572, 9.056, 10.461], [14.976, 0.312, 2.122], [0.001, 8.541, 0.446], [10.644, 7.02, 6.015], [5.909, 1.258, 11.156], [11.892, 14.457, 5.183], [0.612, 9.186, 6.92], [1.847, 3.361, 4.677], [8.922, 14.961, 14.042], [11.149, 13.67, 12.718], [0.407, 1.169, 6.001], [4.729, 0.07, 4.131], [11.224, 0.942, 10.394], [13.351, 1.604, 4.157], [8.72, 10.07, 12.475], [14.462, 4.729, 10.355], [15.054, 11.82, 13.75], [8.466, 5.913, 7.54], [10.454, 3.46, 3.754], [6.514, 13.719, 0.62], [3.672, 11.749, 9.78], [5.58, 6.669, 6.17], [4.862, 8.563, 11.559]], "Te": [[5.339, 12.147, 13.635], [12.013, 9.006, 1.794], [5.077, 12.401, 2.793], [10.75, 6.217, 11.591], [9.09, 5.93, 3.172], [1.604, 1.927, 13.084], [12.487, 7.858, 8.05], [2.902, 6.877, 5.229], [7.517, 2.438, 1.521], [1.489, 6.385, 1.424], [12.945, 9.878, 12.232], [10.36, 11.575, 8.924], [7.993, 8.259, 8.996], [1.757, 13.184, 0.543], [3.651, 14.953, 10.226], [4.942, 0.927, 14.637], [0.689, 4.734, 7.888], [13.652, 6.512, 13.695], [5.533, 4.696, 13.429], [4.83, 5.072, 2.282], [12.998, 0.038, 14.397], [8.399, 11.192, 0.992], [8.752, 2.267, 12.426], [4.622, 9.556, 7.971], [13.08, 14.843, 8.612], [1.899, 2.339, 2.039], [6.463, 12.037, 9.377], [8.968, 15.072, 8.918], [0.924, 9.209, 9.749], [0.592, 13.229, 11.436], [8.766, 2.0, 5.715], [11.337, 3.263, 8.75], [1.692, 5.67, 11.779], [13.226, 12.477, 1.681], [5.148, 4.751, 9.027], [1.812, 9.62, 13.526], [6.116, 8.44, 0.295], [0.875, 9.909, 3.018], [6.579, 8.546, 4.281], [5.077, 14.017, 6.661], [8.124, 12.735, 5.336], [4.428, 2.623, 5.745]]}}, "notes_on_the_results": {"why_null": "Values of youngs_modulus_gpa, bulk_modulus_gpa and shear_modulus_gpa that aren't known to be sound are left out."}, "run_times": ["melt and quench on a learned NEP in LAMMPS, and an anneal on PET-MAD-S 1.6, 6 runs (100 atoms): 1,549 to 1,706 s each on 4 vCPUs (AMD EPYC).", "r²SCAN+rVV10 relaxation in our DFT code, 6 runs (100 atoms): 66 to 270 s each on 8 vCPUs (AMD EPYC).", "r²SCAN optical spectrum and HSE06 levels in our DFT code, 6 runs (100 atoms): 136 to 208 s each on 16 vCPUs (AMD EPYC, Intel Xeon)."]}